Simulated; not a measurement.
{"formula": "KHC2O4", "space_group": "P2_1/c", "property": "phonon spectrum", "method": {"name": "harmonic phonons by finite displacements in r²SCAN+rVV10", "program": "The DFT code for the forces and phonopy 4.13 for the interpolation, with our own scripts for the force constants and sums", "known_error": "In our tests of r²SCAN on insulators without moments, the highest optical frequency at Γ, without any longitudinal shift, was typically 1.3% from the measured one (91 crystals) and the entropy at 298 K 1.2% (62), with nine in ten within about 6 and 4%, but one soft polar mode was 30% too low."}, "notes": ["The force constants are from frozen waves at 8 distinct wavevectors, on a superlattice that is at least 8 Å across.", "The LO–TO splitting is from Born charges and ε∞ found by perturbation theory with r²SCAN.", "The optical frequencies at Γ are without the shift of the longitudinal modes.", "The sums over the modes are given whether or not the crystal survives to each temperature, and leave out anharmonicity and thermal expansion.", "An instability between the calculated wavevectors could be missed, as could a weak one to a uniform strain.", "The Debye temperature is that of a Debye spectrum with the same mean frequency, and can lie far from the usual one, which rests on the sound waves.", "Wavevectors q are in the reciprocal axes of the conventional cell.", "The remaining notes are on the crystal's structure and ground state.", "The gap in r²SCAN+rVV10 is typically 20 to 30% too narrow, by our tests."], "caution": "Some of these results are doubtful; see the notes after them.", "structure": {"cell": {"a": 4.243, "b": 12.938, "c": 7.086, "beta": 98.37}, "sites": [["K", "4e", 0.2145, 0.0666, 0.2623], ["H", "4e", 0.1411, 0.7243, 0.9818], ["C", "4e", 0.3052, 0.155, 0.7189], ["C", "4e", 0.4125, 0.6748, 0.6198], ["O", "4e", 0.1359, 0.2326, 0.6657], ["O", "4e", 0.2709, 0.6025, 0.5348], ["O", "4e", 0.2713, 0.0652, 0.6572], ["O", "4e", 0.3437, 0.7277, 0.0864]], "relaxed_in": "r²SCAN+rVV10", "starting_structure": "a calculated one from the Materials Project"}, "values": {"has_imaginary_modes": null, "highest_frequency_cm-1": 2388, "optical_frequencies_at_gamma_cm-1": [40, 45, 65, 71, 72, 77, 86, 92, 94, 98, 105, 110, 117, 121, 130, 132, 132, 140, 144, 145, 149, 151, 159, 161, 162, 164, 164, 170, 180, 181, 188, 194, 195, 221, 221, 281, 289, 319, 320, 371, 372, 448, 448, 448, 449, 478, 478, 509, 510, 594, 595, 618, 619, 722, 722, 767, 768, 855, 855, 858, 858, 862, 862, 888, 888, 1158, 1158, 1164, 1164, 1259, 1259, 1302, 1312, 1409, 1416, 1421, 1421, 1508, 1508, 1524, 1538, 1633, 1658, 1658, 1680, 1710, 1728, 1730, 1760, 2194, 2194, 2305, 2308], "highest_longitudinal_frequency_at_gamma_cm-1": 2388, "frequencies_at_zone_boundary_cm-1": {"q = (0, 1/2, 0)": [20, 20, 40, 40, 61, 61, 63, 63, 81, 81, 90, 90, 104, 104, 113, 113, 123, 123, 131, 131, 139, 139, 145, 145, 159, 159, 162, 162, 166, 166, 175, 175, 185, 185, 213, 213, 221, 221, 288, 288, 320, 320, 372, 372, 448, 448, 449, 449, 479, 479, 509, 509, 594, 594, 620, 620, 722, 722, 767, 767, 855, 855, 858, 858, 862, 862, 888, 888, 1158, 1158, 1164, 1164, 1259, 1259, 1311, 1311, 1415, 1415, 1421, 1421, 1508, 1508, 1537, 1537, 1658, 1658, 1681, 1681, 1729, 1729, 1760, 1760, 2194, 2194, 2312, 2312], "q = (0, 1/2, 1/2)": [33, 33, 56, 56, 73, 73, 81, 81, 90, 90, 90, 90, 101, 101, 109, 109, 128, 128, 128, 128, 140, 140, 151, 151, 164, 164, 165, 165, 182, 182, 182, 182, 185, 185, 199, 199, 206, 206, 210, 210, 368, 368, 368, 368, 453, 453, 454, 454, 493, 493, 497, 497, 608, 608, 612, 612, 745, 745, 746, 746, 856, 856, 856, 856, 876, 876, 877, 877, 1163, 1163, 1163, 1163, 1289, 1289, 1295, 1295, 1416, 1416, 1421, 1421, 1518, 1518, 1523, 1523, 1652, 1652, 1669, 1669, 1710, 1710, 1728, 1728, 2280, 2280, 2290, 2290], "q = (0, 0, 1/2)": [37, 37, 55, 55, 65, 65, 79, 79, 85, 85, 95, 95, 105, 105, 108, 108, 123, 123, 137, 137, 145, 145, 154, 154, 164, 164, 165, 165, 178, 178, 184, 184, 186, 186, 195, 195, 205, 205, 208, 208, 367, 367, 370, 370, 453, 453, 454, 454, 493, 493, 497, 497, 607, 607, 612, 612, 744, 744, 747, 747, 856, 856, 856, 856, 876, 876, 877, 877, 1162, 1162, 1164, 1164, 1288, 1288, 1296, 1296, 1416, 1416, 1421, 1421, 1516, 1516, 1523, 1523, 1644, 1644, 1674, 1674, 1711, 1711, 1729, 1729, 2271, 2271, 2302, 2302], "q = (1/2, 0, 0)": [40, 52, 58, 58, 60, 71, 79, 94, 98, 103, 104, 108, 109, 110, 121, 123, 128, 129, 131, 136, 137, 139, 142, 148, 154, 154, 159, 163, 163, 168, 170, 178, 181, 183, 186, 192, 198, 198, 284, 290, 318, 319, 372, 374, 448, 448, 459, 461, 489, 489, 514, 514, 595, 596, 623, 626, 728, 728, 771, 771, 851, 851, 851, 852, 861, 861, 889, 889, 1159, 1159, 1165, 1165, 1266, 1268, 1298, 1300, 1407, 1407, 1424, 1425, 1509, 1510, 1527, 1532, 1631, 1637, 1640, 1647, 1711, 1712, 1714, 1716, 2231, 2231, 2328, 2344], "q = (1/2, 1/2, 0)": [40, 40, 56, 56, 69, 69, 92, 92, 102, 102, 106, 106, 112, 112, 119, 119, 125, 125, 135, 135, 138, 138, 140, 140, 159, 159, 163, 163, 164, 164, 178, 178, 180, 180, 188, 188, 199, 199, 287, 287, 318, 318, 373, 373, 448, 448, 460, 460, 489, 489, 514, 514, 596, 596, 624, 624, 728, 728, 771, 771, 851, 851, 852, 852, 861, 861, 889, 889, 1159, 1159, 1165, 1165, 1267, 1267, 1299, 1299, 1407, 1407, 1424, 1424, 1510, 1510, 1529, 1529, 1635, 1635, 1643, 1643, 1712, 1712, 1714, 1714, 2231, 2231, 2336, 2336], "q = (1/2, 0, 1/2)": [50, 50, 68, 68, 82, 82, 88, 88, 93, 93, 113, 113, 116, 116, 118, 118, 123, 123, 135, 135, 139, 139, 150, 150, 158, 158, 167, 167, 172, 172, 181, 181, 182, 182, 191, 191, 199, 199, 203, 203, 363, 363, 370, 370, 460, 460, 461, 461, 495, 495, 497, 497, 610, 610, 611, 611, 747, 747, 748, 748, 851, 851, 851, 851, 876, 876, 877, 877, 1162, 1162, 1163, 1163, 1283, 1283, 1286, 1286, 1414, 1414, 1415, 1415, 1518, 1518, 1522, 1522, 1636, 1636, 1641, 1641, 1711, 1711, 1715, 1715, 2274, 2274, 2279, 2279], "q = (1/2, 1/2, 1/2)": [58, 58, 62, 62, 81, 81, 85, 85, 98, 98, 112, 112, 116, 116, 117, 117, 126, 126, 134, 134, 140, 140, 144, 144, 162, 162, 163, 163, 176, 176, 180, 180, 184, 184, 187, 187, 201, 201, 202, 202, 363, 363, 370, 370, 460, 460, 461, 461, 496, 496, 496, 496, 610, 610, 610, 610, 748, 748, 748, 748, 851, 851, 851, 851, 876, 876, 877, 877, 1162, 1162, 1163, 1163, 1283, 1283, 1285, 1285, 1414, 1414, 1415, 1415, 1520, 1520, 1520, 1520, 1638, 1638, 1640, 1640, 1713, 1713, 1714, 1714, 2277, 2277, 2277, 2277]}, "dispersion_cm-1": {"(ζ, 0, 0)": {"ζ = 0": [0, 0, 0, 40, 45, 65, 72, 73, 77, 86, 91, 98, 100, 105, 110, 117, 121, "…", 1760, 2194, 2305, 2308, 2333], "ζ = 1/4*": [38, 44, 49, 52, 79, 80, 82, 85, 93, 97, 101, 107, 110, 114, 115, "…", 1732, 2265, 2267, 2279, 2341], "ζ = 1/2": [40, 52, 58, 58, 60, 71, 79, 94, 98, 103, 104, 108, 109, 110, 121, "…", 1716, 2231, 2231, 2328, 2344]}, "(0, ζ, 0)": {"ζ = 0": [0, 0, 0, 41, 45, 65, 71, 72, 77, 88, 91, 94, 98, 105, 110, 117, 121, "…", 1761, 2194, 2194, 2308, 2316], "ζ = 1/4*": [10, 20, 31, 33, 54, 57, 69, 75, 75, 86, 90, 96, 98, 106, 107, "…", 1761, 2194, 2194, 2309, 2315], "ζ = 1/2": [20, 20, 40, 40, 61, 61, 63, 63, 81, 81, 90, 90, 104, 104, 113, 113, 123, 123, 131, 131, 139, 139, 145, 145, 159, 159, 162, 162, 166, 166, "…", 1681, 1681, 1729, 1729, 1760, 1760, 2194, 2194, 2312, 2312]}, "(0, 0, ζ)": {"ζ = 0": [0, 0, 0, 40, 45, 65, 72, 75, 77, 86, 91, 94, 98, 105, 110, 117, 122, "…", 1760, 2194, 2299, 2305, 2308], "ζ = 1/4*": [25, 27, 39, 50, 63, 70, 73, 77, 80, 82, 96, 97, 102, 106, 108, "…", 1745, 2225, 2297, 2300, 2306], "ζ = 1/2": [37, 37, 55, 55, 65, 65, 79, 79, 85, 85, 95, 95, 105, 105, 108, 108, 123, 123, 137, 137, 145, 145, 154, 154, 164, 164, 165, 165, 178, 178, "…", 1674, 1674, 1711, 1711, 1729, 1729, 2271, 2271, 2302, 2302]}}, "density_of_states": {"bin_width_cm-1": 200, "percent_of_modes": [38, 8, 9, 7, 8, 4, 4, 8, 8, 0, 0, 4]}, "mean_frequency_cm-1": 699, "mean_frequency_by_element_cm-1": {"K": 129, "H": 1553, "C": 961, "O": 497}, "debye_temperature_of_the_mean_frequency_K": 1341, "widest_gap_cm-1": 433, "branch_groups": [{"branches": 40, "range_cm-1": [0, 292], "kinetic_energy_percent": {"O": 59, "K": 30, "C": 10}}, {"branches": 4, "range_cm-1": [318, 382], "kinetic_energy_percent": {"O": 92}}, {"branches": 4, "range_cm-1": [448, 464], "kinetic_energy_percent": {"O": 65, "C": 33}}, {"branches": 4, "range_cm-1": [478, 545], "kinetic_energy_percent": {"O": 65, "C": 32}}, {"branches": 4, "range_cm-1": [594, 627], "kinetic_energy_percent": {"O": 68, "C": 31}}, {"branches": 4, "range_cm-1": [722, 772], "kinetic_energy_percent": {"O": 70, "C": 24}}, {"branches": 8, "range_cm-1": [851, 889], "kinetic_energy_percent": {"C": 58, "O": 40}}, {"branches": 4, "range_cm-1": [1158, 1179], "kinetic_energy_percent": {"H": 94}}, {"branches": 4, "range_cm-1": [1259, 1312], "kinetic_energy_percent": {"C": 49, "O": 48}}, {"branches": 4, "range_cm-1": [1406, 1432], "kinetic_energy_percent": {"C": 54, "O": 38}}, {"branches": 4, "range_cm-1": [1508, 1538], "kinetic_energy_percent": {"H": 60, "C": 25, "O": 15}}, {"branches": 4, "range_cm-1": [1629, 1683], "kinetic_energy_percent": {"C": 61, "O": 25, "H": 14}}, {"branches": 4, "range_cm-1": [1708, 1761], "kinetic_energy_percent": {"C": 61, "O": 30}}, {"branches": 4, "range_cm-1": [2194, 2388], "kinetic_energy_percent": {"H": 87}}], "zero_point_energy_meV_per_atom": 130.0, "vibrational_free_energy_meV_per_atom": {"50 K": 130, "100 K": 127, "200 K": 117, "298 K": 101, "600 K": 26, "1000 K": -120}, "vibrational_entropy_J_per_K_mol_atoms": {"50 K": 2.2, "100 K": 6.3, "200 K": 13.0, "298 K": 18.1, "600 K": 29.6, "1000 K": 40.1}, "isochoric_heat_capacity_J_per_K_mol_atoms": {"50 K": 3.9, "100 K": 7.8, "200 K": 11.6, "298 K": 14.0, "600 K": 18.9, "1000 K": 21.9}, "isochoric_specific_heat_at_298_K_J_per_g_K": 0.873, "mean_on_site_force_constant_N_per_m": {"K": 44, "H": 161, "C": 880, "O": 453}, "rms_displacement_along_one_axis_at_298_K_Å": null, "rms_displacement_along_one_axis_at_0_K_Å": null, "rms_displacement_by_axis_at_298_K_Å": null}, "ground_state": {"method": "r²SCAN+rVV10", "program": "dft", "energy_above_hull_meV_per_atom": 82, "magnetic_order": "none"}, "notes_on_the_results": {"notes": ["No mode is imaginary at the wavevectors that were calculated. Between them the interpolation dips to 47i cm⁻¹ in a few modes, which is probably its own error. Calculated directly at q = (1/4, 0, −1/2), where it gave 47i, the lowest mode is 33 cm⁻¹.", "The zone's boundary is listed only where a wave doubles the cell. The softest mode there has 50% of its kinetic energy on O, 32% on K and 17% on C.", "The displacements are unsettled and may be far off, and the sums at 50 to 200 K are less sure than the rest, since they rest on the longest waves, which the interpolation makes too soft.", "A mode at Γ or on the zone's boundary is too soft, beside the calculation's noise, to be sure of its frequency or that it's real.", "The dispersion's lines are in the reciprocal axes of the conventional cell, and run from Γ up to the wave that doubles the primitive cell. A point with * is interpolated, which is least sure for the lowest branches, and can make a real mode imaginary. At ζ = 0 the longitudinal modes have their shift for that direction. On a superlattice under 10 Å across, a low mode with * can be off by half or more, as one was in our test of HfVGe. Here the interpolation may well make the lowest modes too soft. Only the lowest and the highest modes are listed, and … stands for the rest."]}, "run_times": {"this_property": ["r²SCAN+rVV10 single point, 242 runs: from 8 s (32 atoms, 48 k-points) to 67 s (128 atoms, 12 k-points) on 16 vCPUs, summing to 81 min.", "r²SCAN DFPT permittivity and Born charges with their ground state (32 atoms, 36 k-points, further k-points of its own for the field's response): 20 s on 16 vCPUs (AMD EPYC).", "phonopy, phonon spectrum and thermal properties from given force constants (32 atoms): 13 s on 4 vCPUs (AMD EPYC).", "phonopy, phonon density of states from given force constants (32 atoms): 5 s on 4 vCPUs (AMD EPYC).", "phonopy, phonon dispersion from given force constants (32 atoms): 2 s on 4 vCPUs (AMD EPYC).", "Together these used 22 vCPU-hours."]}}